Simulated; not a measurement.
{"film": "amorphous In–Zn oxide (In:Zn = 1:5)", "defect": "one added H", "method": "Plane-wave PAW DFT in VASP 6.6.1, with the potentials In_d, Ga_d_GW, Zn, O and H, at 450 eV, in a periodic amorphous cell of about 72 metal atoms, made self-consistent at the one k-point (¼, ¼, ¼). Each run begins with a rough one in PBEsol, which in a charged cell gives a BRMIX warning, as it starts from neutral atoms. Every run is a single point at a structure that r²SCAN relaxed in our DFT code, in a cell that a learned potential had quenched. A defect's structure is a minimum from a search about one site. It needn't be the lowest there, nor its charge the stable one. The cell has one defect for about 100 O, and a uniform background cancels any charge. Its O are matched to the perfect film's by the least movement, which also names any vacant site, and a distance from the defect is from the nearest of that site and its H. r²SCAN and LAK are meta-GGAs, and HSE06 is a screened hybrid. A shift is a core electron's binding energy, as XPS sees it, less its element's mean in the perfect cell. An initial-state shift has no hole, and is that of the depth of r²SCAN's 1s level, for the metals too. A shift with the hole comes from the cost in total energy of taking an electron from one atom's O 1s, In 3d, Ga 2p or Zn 2p shell and out of the cell, while the valence electrons relax, without spin, and the atoms and the other core electrons are held. That cost less the 1s level's depth is set against its mean over eight O, or two atoms of that metal, drawn at random from the perfect cell, and the difference is added to the initial-state shift. A defect's cell is aligned with the perfect one on the levels of the half of the atoms that lie furthest from the defect. The atoms described are any hydroxyl's O, the nearest metal to any H on metal and, where electrons are trapped, the nearby metal or pair of metals whose spheres gain most s electrons in r²SCAN. Beside an H, those must also match the metals that hold the electrons in our DFT code. If that leaves no O or no metal, the most changed one is added, which is that within 4 Å whose 1s level the defect moves most, up or down. In, Ga and Zn count as bonded to O within 2.65, 2.35 and 2.5 Å, and to H within 2.45, 2.2 and 2.25, and H to O within 1.3.", "film's_making": "The film is modelled by 6 cubic, periodic and stoichiometric cells of 150 atoms, with no surface and no hydrogen of their own. A learned potential cooled each from a melt, at 30 K/ps from 1,900 to 700 K, at no pressure. Most compositions were cooled more slowly, but those like this one then tend to crystallise. 2 more of this film's cells were dropped for beginning to crystallise. r²SCAN relaxed the cells to zero pressure, though a cube keeps a shear stress of about 1 GPa, and aged them: it put a vacancy (neutral, and +2) or a proton at each O, or a hydride beside each metal atom, relaxed, undid that and relaxed again, and kept any form that was over 0.04 eV lower with no O–O or metal–metal bond. A wider search can still find lower ones. A sputtered or ALD film isn't made so, and its structure may differ.", "known_errors": "An initial-state shift can have the wrong sign beside a defect: in our first 450 or so defects, r²SCAN's hole added 0.4 to 1.0 eV at a hydroxyl, and took 0.3 to 1.0 eV from a metal with trapped electrons, 0.2 ± 0.1 from a hydride's metal and 0.1 ± 0.2 from an O beside a vacancy. Beside a charged defect that was alone, with no free carriers, the shifts would be roughly 0.2 eV higher for each positive charge and lower for each negative one, which can be 100% of them, and that isn't added. The few drawn atoms leave the zero of the shifts with a hole unsure by about 0.04 eV, or 8% of a shift of 0.5 eV. In five defects' cells, a cutoff of 600 eV or four k-points moved r²SCAN's shifts by at most 0.01 eV, or 2% of their mean size. Between gases, such shifts were within about 5% of those of PySCF with all electrons, though each metal had only two or three gases. No larger cell was tried, and no second code has repeated a film.", "lab_check": "Against hydroxyls' measured O 1s shifts in eight crystalline hydroxides and oxyhydroxides, r²SCAN's were 14% (0.16 eV) off on average, mostly too small, which passes our bar of 25%. LAK's and HSE06's were 12% off. In amorphous InGaZnO₄, ZnGa₂O₄ and ZnAl₂O₄, seven separations of O 1s from a metal's line, less the same in that metal's own oxide, were 92% (0.23 eV) off in r²SCAN, which misses that bar, though the sources themselves scatter by 0.1 to 0.3 eV. The shifts of metal–metal bonds in GaSe and InSe had the right sign and were 33% too small, but are too few for a test. No shift at a vacancy or a hydride was checked.", "series": "XPS shifts: added H atoms in amorphous In–Zn oxide (In:Zn = 1:5)", "cell": {"name": "cell 1, site 131, from a later search", "atoms_with_no_defect": "In12 Zn60 O78", "side_Å": 12.31, "film's_density_g/cm³": 5.92}, "charge": "+1", "hydrogen_is": "a hydroxyl", "atoms_within_4_Å_of_the_defect_or_described_below,_by_their_numbers_in_this_cell,_xyz_in_Å": "H 150: 0.00 0.00 0.00; O 130: 0.96 0.06 0.22; O 94: -1.55 -0.47 -0.88; Zn 15: 1.76 -1.24 -0.97; O 135: -1.47 0.71 1.98; Zn 37: 1.45 0.02 2.13; Zn 49: -0.97 2.29 0.83; Zn 28: -1.18 -1.32 2.18; Zn 63: -1.72 0.99 -2.12; O 125: -1.23 2.60 -1.07; In 3: -1.47 -2.56 -1.20; O 104: 0.71 -1.80 2.56; Zn 64: -3.17 -0.71 0.15; O 139: 0.58 -2.78 -1.74; O 126: -2.22 -2.42 0.93; O 93: 0.71 3.25 1.12; O 128: 2.76 -0.23 -2.29; O 144: 2.81 -2.60 0.00; O 136: 0.96 1.34 3.54", "about_this_form": ["A wider search in r²SCAN has since found a lower form at this site and charge.", "The film doesn't go back once this defect is undone, so its changes include a lasting rearrangement."], "atoms": [{"line": "O 1s of atom 130", "is": "a hydroxyl's O", "neighbours_(and_how_many_O_each_metal_has)": "Zn at 1.93 Å (4 O), Zn at 1.97 Å (4 O); H at 0.982 Å", "from_the_defect_Å": 0.98, "in_the_perfect_film": "Zn at 1.98 Å (4 O), Zn at 1.99 Å (4 O), Zn at 2.00 Å (4 O), Zn at 2.06 Å (4 O)", "moved_from_there_Å": 0.54, "initial-state_shift_in_r²SCAN_eV": 0.01, "of_which_the_change_from_the_perfect_film_eV": -0.11, "shift_with_the_hole_eV": {"r²SCAN": 0.77, "LAK": 0.9, "HSE06": 0.79}}, {"line": "Zn 2p of atom 15", "is": "the most changed metal within 4 Å", "neighbours": "O at 1.93, 1.94, 1.97 and 2.09 Å; nearest metal Zn at 2.97 Å", "from_the_defect_Å": 2.36, "in_the_perfect_film": "O at 1.98, 2.00, 2.04 and 2.04 Å; nearest metal Zn at 2.60 Å", "moved_from_there_Å": 0.24, "initial-state_shift_in_r²SCAN_eV": -0.09, "of_which_the_change_from_the_perfect_film_eV": -0.54, "shift_with_the_hole_eV": {"r²SCAN": 0.05, "LAK": 0.06, "HSE06": 0.08}}], "other_atoms_within_4_Å": {"columns": "the atom (and its neighbours), its distance from the defect in Å, its initial-state shift in r²SCAN, and the change in that from the perfect film, in eV", "rows": ["O 94 (InZn2) 1.84 -0.28 0.00", "O 135 (InZn3) 2.57 0.03 -0.10", "Zn 37 (4 O) 2.57 -0.28 -0.01", "Zn 49 (4 O) 2.62 -0.11 -0.03", "Zn 28 (4 O) 2.81 0.26 -0.01", "Zn 63 (4 O) 2.90 -0.21 0.09", "O 125 (Zn4) 3.07 -0.11 0.00", "In 3 (5 O) 3.19 0.18 -0.03", "O 104 (InZn3) 3.21 -0.03 -0.20", "Zn 64 (4 O) 3.26 0.32 -0.11", "O 139 (In2Zn2) 3.33 0.76 -0.24", "O 126 (InZn3) 3.41 0.31 -0.13", "O 93 (Zn4, was Zn5) 3.51 -0.11 -0.31", "O 128 (Zn4) 3.59 0.22 -0.01", "O 144 (Zn5) 3.83 0.03 -0.08", "O 136 (InZn3) 3.91 -0.06 0.08"]}, "initial-state_shifts_in_r²SCAN_of_the_cell's_77_O_other_than_a_hydroxyl's": {"mean_change_from_the_perfect_film_of_the_10_within_4_Å_eV": -0.1, "greatest_eV": {"here": 0.91, "at_the_same_sites_in_the_perfect_film": 1.0}, "number_over_+0.8_eV": {"here": 1, "at_the_same_sites_in_the_perfect_film": 1}}, "rough_addition_to_the_shifts_beside_the_defect_if_it_were_alone,_with_no_background_or_free_carriers,_as_a_point_charge_in_the_film's_calculated_static_permittivity_eV": 0.23, "mean_seconds_for_one_hole_on_16_vCPUs,_with_the_last_two_starting_from_r²SCAN's_orbitals": {"the start in PBEsol": 154, "r²SCAN": 228, "LAK": 424, "HSE06": 1604}, "run_times": ["r²SCAN ground state, with core levels and field gradients, in VASP, 2 runs (150 to 151 atoms): 390 to 479 s each on 16 vCPUs (AMD EPYC).", "single points with a core hole in r²SCAN, then LAK, then HSE06, in VASP, 2 runs (151 atoms): 2,266 to 2,556 s each on 16 vCPUs (AMD EPYC, Intel Xeon).", "LAK ground state, with core levels and field gradients, in VASP (151 atoms): 443 s on 16 vCPUs (AMD EPYC).", "HSE06 ground state, with core levels and field gradients, in VASP (151 atoms): 2,283 s on 16 vCPUs (Intel Xeon)."]}